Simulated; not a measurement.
{"film": "amorphous In–Ga–Zn oxide (In:Ga:Zn = 1:1:4)", "defect": "one added H", "series": "Added H atoms in amorphous In–Ga–Zn oxide (In:Ga:Zn = 1:1:4), from site to site", "method": "Plane-wave PAW DFT in our DFT code, at the one k-point (¼, ¼, ¼) and at the film's own fixed lattice. r²SCAN found the structures, with the middle of a smooth cutoff at 330 eV in the searches and then at 540 eV. HSE06, DD-PBE0 and HISS are single points at those structures, at 510 eV. DD-PBE0 has 1/ε∞ = 0.272 of exact exchange, by the film's calculated ε∞, and HISS is a double range-separated hybrid. An even number of electrons was relaxed without spin, and then tested for a lower magnetic state in r²SCAN, but in the hybrids only at saddles with a narrow gap. \"HSE06, relaxed\" is no single point, but has each structure converged again in HSE06. At each charge DFT relaxed starting structures about the site, and for a full shell that stayed there a learned potential proposed more. The lowest form at the site was taken, which needn't be the lowest in the cell. Where hops were searched, it then settled, step by step, into any lower minimum that it reaches with its electrons kept, either over less than 0.2 eV or, if that minimum is no hop away, by a way no higher than its lowest hop. Values are for the settled form unless they say otherwise. H was searched throughout one sphere, of radius 3.5 Å about an O, so its forms lie at different places. At +1 it's a hydroxyl. At −1 it was searched as H⁻ on metal, and separately as a hydroxyl beside two electrons that metals trap within 4.2 Å of the H, and a level takes the lower of those in each method unless it says otherwise. That second search mostly began by drawing two metals together as the O between them made way. It had no learned potential, hops or settling, so how fast its form arises is unknown, and charge 0 wasn't started from it. A formation energy has the Fermi level at the conduction edge, counts O from ½O₂ and H from ½H₂ at rest, and has Kumagai and Oba's correction for a charge's images. A level (q/q′) is the Fermi level at which those charges tie. Levels are counted from the same method's conduction edge in the perfect cell, with its atoms at rest, so a negative one is in the gap and a positive one in the band. That edge is at Γ, from a 2×2×2 mesh. Electrons that spread over more than a quarter of the atoms are the band's, and give no value. Atoms' shares and charges, lengths and harmonic wavenumbers are r²SCAN's. A free energy adds the ideal gas and three modes for each atom that comes or goes, and no other change in the film's vibrations or edges. To see whether the glass itself had relaxed, each full shell's form was undone, with any missing O put back in the best of up to 25 holes. A form one hop away wasn't, and may include such a gain. It's the end of one of the lowest few hops, and others may end lower. In, Ga and Zn count as bonded to O within 2.65, 2.35 and 2.5 Å, and to H within 2.45, 2.2 and 2.25. A bond to O is broken or made if it passes that by 0.15 Å on both sides. Coordinates are in Å from the O, the vacant site, the H or the middle of two H.", "film's_making": "The film is modelled by 6 cubic, periodic and stoichiometric cells of 156 atoms, with no surface and no hydrogen of their own. A learned potential cooled each from a melt, at 10 K/ps from 1,900 to 700 K, at no pressure. 2 more of this film's cells were dropped for beginning to crystallise. r²SCAN relaxed the cells to zero pressure, though a cube keeps a shear stress of about 1 GPa, and aged them: it put a vacancy (neutral, and +2) or a proton at each O, or a hydride beside each metal atom, relaxed, undid that and relaxed again, and kept any form that was over 0.04 eV lower with no O–O or metal–metal bond. A wider search can still find lower ones. A sputtered or ALD film isn't made so, and its structure may differ.", "known_errors": "At 34 sites r²SCAN's search was repeated with twice the effort and another seed. Of their 60 forms, 49 kept their energy within 0.05 eV. Seven came out lower, by up to 0.4 eV (about 30% of r²SCAN's gap), and four higher, by up to 0.75. Forms in five compositions were relaxed again in cells eight times as large, in r²SCAN at the lower cutoff and with no new search. Some bare vacancies then gave their electrons to the band, and fell by 0.4 to 1.5 eV (30% of r²SCAN's gap or more), so the small cell can hold forms that a film wouldn't. They were all three neutral ones whose filled level lay within 0.3 eV of the conduction edge, three of 13 from there to 0.7, and seven of nine at +1 within 0.6, but none of 13 deeper forms. With electrons kept at the defect, 39 levels moved by 0.05 eV (root mean square; 4% of that gap), and 81 formation energies by 0.06, but 20 others, in which more than five atoms move over 0.5 Å, by 0.18 (15%). At the same structures, 16 r²SCAN levels differed in VASP by 0.04 eV, and 40 formation energies by 0.07 (root mean squares; 3 and 5% of the gap). From each method's conduction edge, 29 levels lay on average 0.57 eV higher in r²SCAN than in the RPA with G₀W₀'s edge, and 0.40 higher in HSE06 (19 and 14% of G₀W₀'s gap). DD-PBE0's and HISS's differed from the RPA's by 2 and 5% of it (root mean squares), though their gaps are 17% wider. Those tests were made before the hydroxyl was searched at −1. With about twice the starts its energy stayed within 0.05 eV at 17 of 24 sites, fell at six, by up to 0.3 eV (about 25% of r²SCAN's gap), and rose at one, by 0.4. A site then also starts from the whole cell's other minima, which lowered about one in eight, by a median of 0.3 eV and up to 1.2. Others may be missed by as much. In cells eight times as large, 20 forms with two electrons trapped beside one H were relaxed again too. Five of the nine whose filled level lay over r²SCAN's conduction edge or within 0.3 eV of it gave them to the band, but none of 11 deeper ones. With their electrons kept, their levels moved by 0.05 eV (root mean square; 3% of r²SCAN's gap). With the hydroxyl, 13 r²SCAN levels differed in VASP by 0.02 eV (2% of the gap), and 11 lay on average 0.57 eV over the RPA's, HSE06's 0.36 over, DD-PBE0's 0.04 under and HISS's 0.06 over (19, 12, 1 and 2% of G₀W₀'s gap). The correction for images puts its whole charge at the H, which by a model of two point charges lowers its level by about 0.02 eV.", "lab_check": "We found no measured thermodynamic level or formation energy of this defect in an amorphous film, so those and their trends with composition are unchecked. r²SCAN and HSE06 make H a shallow donor in crystalline ZnO, In₂O₃ and β-Ga₂O₃, as H or muonium is observed to be, while DD-PBE0 and HISS put its (+1/−1) level 0.3 eV under β-Ga₂O₃'s conduction edge. In dense amorphous InGaZnO₄ each method makes the lowest H⁺ stabler than the lowest H⁻ up to the conduction edge, in all eight cells, and in HSE06 no neutral atom was stable at any of 58 sites, as measured carriers and muons imply. A hydroxyl beside two trapped electrons, which was searched after that check, is stabler than the cell's lowest H⁺ at the edge in one of them in DD-PBE0 and HISS, and in none in r²SCAN or HSE06. With no bar set, H⁻'s filled level there (at the 50 or so sites where it stood out from the valence band) was on average 27% shallower in HSE06 than a measured state that grows with H but may be OH's, and 3 to 6% deeper in HISS and DD-PBE0. Five of hydrogen's harmonic wavenumbers in crystalline ZnO and In₂O₃ were 5.3% from measured ones in r²SCAN (root mean square, with the stretches' anharmonicity taken out), which just misses our bar of 5%. HSE06's gap of amorphous InGaZnO₄ is 21% under measured ones, and DD-PBE0's and HISS's are 8 to 9% over.", "cell": {"atoms": "In12 Ga12 Zn48 O84", "side_Å": 12.46, "film's_density_g/cm³": 5.7}, "site": "cell 3, site 83, an O that was chosen at random, apart from its cell's others", "cell's_gap_eV": {"r²SCAN": 1.22, "HSE06": 2.38, "DD-PBE0": 3.29, "HISS": 3.27, "HSE06, relaxed": 2.44}, "calculated_static_permittivity_in_the_correction": 12.2, "charges": [{"charge": "+1", "starting_structures": "63, of which 14 went to another place or bonding", "hydrogen_is": "a hydroxyl", "hydrogen": [{"nearest_O_Å": 0.985, "next_O_Å": 1.71, "between_those_O_Å": 2.61, "nearest_O's_metals": "Zn at 1.98 Å (4 O), In at 2.06 Å (5 O)", "Bader_charge_e": 0.6}], "from_the_chosen_site_Å": 3.54, "film's_change": {"furthest_move": "Zn by 1.08 Å", "move_over_0.5_Å": "1 Zn", "bonds_broken": "2 Zn–O", "bonds_made": "1 Zn–O"}, "atoms_within_3.5_Å_xyz": "H 0.00 0.00 0.00; O 0.51 0.73 0.43; O -1.42 -0.58 -0.74; Zn -1.57 1.32 -1.04; Ga -1.96 -1.22 0.91; Zn 0.41 0.70 2.41; In 2.38 0.84 -0.42; Zn 1.76 -1.90 -1.28; O -1.20 -0.61 2.56; O 0.95 -2.39 1.48; O 2.01 -0.28 -2.19; O -0.14 1.96 -2.38; Zn -1.17 -1.74 -2.34; O 0.20 -2.86 -1.50; O -2.50 2.23 0.64", "H's_wavenumbers_cm⁻¹": [3267, 1108, 834], "formation_energy_eV": {"r²SCAN": -0.81, "HSE06": -0.6, "DD-PBE0": -0.22, "HISS": -0.29, "HSE06, relaxed": -0.57}, "of_which_the_images'_correction_in_r²SCAN_eV": 0.13, "to_add_for_a_free_energy_eV": {"for its H, against 0.05 bar of H₂": {"100 °C": 0.44}}}, {"charge": "0", "searched_without": "any start from the hydroxyl beside trapped electrons, which with one electron may be a form too, and the lowest", "starting_structures": "2, of which 2 gave electrons to the conduction band", "no_form": "r²SCAN found none here, and the hybrids weren't tried."}, {"charge": "−1", "searched_as": "H⁻ on metal", "starting_structures": "45, of which 4 went to another place or bonding and 3 gave electrons to the conduction band", "hydrogen_is": "H on metal", "hydrogen": [{"nearest_O_Å": 2.721, "its_metals": "Zn at 1.63 Å (3 O), Zn at 1.98 Å (4 O)", "Bader_charge_e": -0.45}], "from_the_chosen_site_Å": 3.05, "film's_change": {"furthest_move": "O by 0.93 Å", "move_over_0.5_Å": "1 O", "bonds_broken": "2 Zn–O"}, "atoms_within_3.5_Å_xyz": "H 0.00 0.00 0.00; Zn 0.25 1.21 1.06; Zn -1.79 -0.55 -0.63; Zn 2.01 -1.27 0.64; Zn 0.96 -0.03 -2.47; O 2.20 -0.93 -1.30; O -0.69 -1.31 -2.29; O 1.88 0.19 1.98; O -2.32 1.30 -0.76; O -2.04 -1.46 1.18; O -1.26 1.17 2.42; O 0.53 1.87 -2.32; O 0.90 -2.90 0.54; Zn -0.51 -2.46 1.86; O 0.34 3.11 1.05; Zn -2.61 1.81 1.12; In 0.35 -3.09 -1.50", "H's_wavenumbers_cm⁻¹": [1491, 806, 606], "highest_filled_Kohn–Sham_level_with_over_8%_on_H,_where_near_or_over_the_valence_edge_eV": {"r²SCAN": -0.84, "HSE06": -1.87, "DD-PBE0": -2.75, "HISS": -2.65, "HSE06, relaxed": -1.91}, "formation_energy_eV": {"r²SCAN": 0.85, "HSE06": 0.66, "DD-PBE0": 0.26, "HISS": 0.23, "HSE06, relaxed": 0.63}, "of_which_the_images'_correction_in_r²SCAN_eV": 0.12, "to_add_for_a_free_energy_eV": {"for its H, against 0.05 bar of H₂": {"100 °C": 0.29, "250 °C": 0.41}}}, {"charge": "−1", "searched_as": "a hydroxyl beside two trapped electrons", "starting_structures": "99, of which 39 gave electrons to the conduction band, 5 went to another place or bonding and 4 trapped their charge elsewhere in the film", "hydrogen_is": "a hydroxyl", "hydrogen": [{"nearest_O_Å": 0.979, "next_O_Å": 1.72, "between_those_O_Å": 2.64, "nearest_O's_metals": "Zn at 1.96 Å (4 O), Zn at 1.99 Å (5 O), In at 2.21 Å (4 O)", "Bader_charge_e": 0.61}], "trapped_electrons": {"of_the_highest_filled_level": "In with 4 O has 19% (and gains 0.61 e), Zn with 3 O has 8% (and gains 0.19 e), Zn with 4 O has 6% (and gains 0.13 e)", "closest_of_those_metals": "In–Zn at 2.61 Å, against 2.67 in the perfect film"}, "from_the_chosen_site_Å": 1.7, "film's_change": {"furthest_move": "O by 1.81 Å", "move_over_0.5_Å": "1 O and 1 In", "bonds_broken": "1 In–O and 2 Zn–O", "bonds_made": "1 Zn–O"}, "atoms_within_3.5_Å_xyz": "H 0.00 0.00 0.00; O 0.21 -0.29 -0.91; O 0.29 0.22 1.68; O -2.42 -0.01 -0.03; Zn 0.68 -1.68 1.61; Zn -1.21 -1.07 -2.03; Zn 0.78 1.06 -2.25; Ga 1.46 1.65 1.48; In 2.07 -1.49 -0.85; In -1.88 0.76 1.83; O 1.26 2.55 -0.17; O -1.12 1.97 -1.79; Ga -0.55 2.98 -0.34; O -1.03 2.62 1.38; O 2.85 0.27 -1.58; O -0.93 -2.92 1.69", "H's_wavenumbers_cm⁻¹": [3373, 972, 855], "trapped_electrons'_Kohn–Sham_level_eV": {"r²SCAN": 0.32, "HSE06": -0.06, "DD-PBE0": -0.79, "HISS": -0.31}, "formation_energy_eV": {"r²SCAN": 0.9, "HSE06": 0.74, "DD-PBE0": 0.4, "HISS": 0.5}, "of_which_the_images'_correction_in_r²SCAN_eV": 0.08, "to_add_for_a_free_energy_eV": {"for its H, against 0.05 bar of H₂": {"100 °C": 0.44}}, "relaxed_at_+1,_in_r²SCAN_at_the_lower_cutoff": {"over_the_form_given_at_+1_eV": 0.18, "film's_furthest_atom_from_its_first_place_Å": 0.99}}], "level_(+1/−1)_from_the_conduction_edge_eV": {"r²SCAN": 0.83, "HSE06": 0.63, "DD-PBE0": 0.24, "HISS": 0.26, "HSE06, relaxed": 0.6}, "that_level_with_each_form_at_−1_eV": {"searched as H⁻ on metal": {"r²SCAN": 0.83, "HSE06": 0.63, "DD-PBE0": 0.24, "HISS": 0.26, "HSE06, relaxed": 0.6}, "searched as a hydroxyl beside two trapped electrons": {"r²SCAN": 0.85, "HSE06": 0.67, "DD-PBE0": 0.31, "HISS": 0.39}}, "stable_charge_at_the_conduction_edge,_before_any_hop": {"r²SCAN": "+1", "HSE06": "+1", "DD-PBE0": "+1", "HISS": "+1", "HSE06, relaxed": "+1"}, "those_methods_agree_on_it": true, "notes": ["At charge +1, it settled outside the places or the bonding that were searched, and the values are for where it went.", "At charge +1, the film doesn't go back once the defect is undone, but in r²SCAN stays 0.20 eV over where it began.", "In the second form at −1, in r²SCAN and HSE06, the highest filled level lies over the conduction edge or within 0.3 eV of it, so in a larger cell the band may take its electrons.", "In the second form at −1, relaxing in HSE06 led to another structure, with a move of 0.8 Å, so that has no value."], "note_on_the_runs": "A run of rough relaxations has up to four, with the time of all and the steps of the longest.", "run_times": ["rough r²SCAN relaxations of a search, in our DFT code, 34 runs (156 to 157 atoms): 44 to 393 s each on 8 vCPUs (AMD EPYC, Intel Xeon).", "relaxations with a learned potential, and not DFT, 2 runs (157 atoms): 5 to 7 s each on one shared H100.", "r²SCAN relaxation and single point, in our DFT code, 4 runs (156 to 157 atoms): 226 to 315 s each on 8 vCPUs (AMD EPYC, Intel Xeon).", "single points in HSE06, DD-PBE0, HISS, with the search for lower states, in our DFT code, 3 runs (156 to 157 atoms): 34 to 42 s each on one H200.", "HSE06 relaxation and single point, in our DFT code, 3 runs (156 to 157 atoms): 19 to 21 s each on one H200.", "r²SCAN force constants by finite differences, in our DFT code, 3 runs (157 atoms): 265 to 1,262 s each on 8 vCPUs (AMD EPYC, Intel Xeon).", "the molecule H₂ in each method, in our DFT code (2 atoms): 51 s on one H200.", "rough r²SCAN relaxations of a search, in our DFT code, 28 runs (156 to 157 atoms): 97 to 2,025 s each on 4 vCPUs (AMD EPYC, Intel Xeon).", "single points in HSE06, DD-PBE0, HISS, with the search for lower states, in our DFT code (157 atoms): 84 s on one H100.", "HSE06 relaxation and single point, in our DFT code (157 atoms): 28 s on one H100.", "r²SCAN relaxation and single point, in our DFT code (156 atoms): 13 s on one H200.", "single points in r²SCAN, HSE06, DD-PBE0, HISS, with the search for lower states, in our DFT code (156 atoms): 111 s on one H200.", "single points in HSE06, with the search for lower states, in our DFT code (156 atoms): 31 s on one H200."]}